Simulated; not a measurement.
{"formula": "AgTi2(AsO4)3", "space_group": "R-3c", "property": "refractive index and optical absorption", "method": {"name": "r²SCAN by independent particles, moved to HSE06's gap, without excitons, local fields, phonons or spin–orbit coupling", "program": "dft", "known_error": "In our tests on 54 crystals with direct gaps over 1.2 eV, it missed the refractive index measured below the gap by 3% on average, while Abbe numbers were about a quarter too high, and absorption near the edge was often only half the measured."}, "notes": ["The onsets share the error of HSE06's gap. In our tests on 25 oxides of early transition metals to which it gave 2 to 4 eV, HSE06 missed the measured gap, mostly an edge of absorption, by 0.4 eV on average, and was usually too wide.", "The remaining notes are on the crystal's structure and ground state.", "r²SCAN puts Cu's and Ag's filled d levels too high, so such a compound's gap is typically 0.8 to 1.5 eV too narrow, and can close."], "caution": "Some of these results are doubtful; see the notes after them.", "values": {"refractive_index_at_long_wavelengths": 1.89, "electronic_permittivity": 3.55, "refractive_index_at_589_nm": 1.94, "refractive_index_at_589_nm_by_polarisation": {"across c": 1.92, "along c": 1.97}, "birefringence_at_long_wavelengths": 0.04, "birefringence_at_589_nm": 0.048, "abbe_number": 23, "onset_of_direct_absorption_at_1_per_μm_eV": 3.62, "onset_above_band_gap_eV": 0.06, "onset_of_direct_absorption_at_10_per_μm_eV": 4.37, "direct_absorption_at_589_nm_per_μm": 0, "efficiency_of_an_ideal_solar_cell_0.5_μm_thick_by_direct_absorption_percent": 0.8}, "structure": {"cell": {"a": 8.881, "c": 22.561}, "sites": [["Ag", "6b", 0, 0, 0], ["Ti", "12c", 0, 0, 0.1439], ["As", "18e", 0.2855, 0, 0.25], ["O", "36f", 0.0281, 0.1933, 0.1892], ["O", "36f", 0.0295, 0.1844, 0.9123]], "relaxed_in": "r²SCAN", "starting_structure": "a guess, made by putting other elements into another crystal's structure, and relaxing or resizing it with learned potentials"}, "ground_state": {"method": "r²SCAN", "program": "dft", "energy_above_hull_meV_per_atom": 0, "magnetic_order": "none"}, "notes_on_the_results": {"notes": ["Every transition is moved up by 1.41 eV, which makes the least direct gap 3.56 eV, as in HSE06. That is also its band gap.", "The transition across r²SCAN's least direct gap, at Γ, is weak: its Kane energy 2|p|²/m is 0.01 eV, as a mean over polarisations (0.02 across c and 0.00 along c). That is summed over the 2 transitions within about 0.03 eV of the lowest. The first transition at that point whose mean Kane energy is 1 eV or more lies 2.23 eV higher.", "Some polarisation reaches 1 per μm at 3.61 eV, and at 3.80 eV all of them do, a spread of 0.20 eV. By axis, it is first reached at 3.61 eV across c and 3.80 eV along c.", "Up to 11 eV, the mean ε₂, smoothed by 0.1 eV, has peaks of 0.83 at 4.1 eV, 5.1 at 6.1 eV and 3.5 at 7.8 eV.", "Spin–orbit coupling, which is left out, narrows the band gap by 0.09 eV, and may move the onsets by as much."]}, "run_times": {"this_property": ["HSE06 single point with band energies (36 atoms, 25 k-points, bands at 4 k-points): 59 s on 16 vCPUs (AMD EPYC).", "r²SCAN single point with independent-particle optics (36 atoms, 50 k-points, 289 bands, k·p interpolation between the k-points): 2.5 min on 4 vCPUs (AMD EPYC).", "r²SCAN single point with independent-particle optics (36 atoms, 50 k-points, 1 k-point for the optics, 72 empty bands): 50 s on 4 vCPUs (AMD EPYC).", "Together these used 29 vCPU-minutes."]}}